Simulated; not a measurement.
{"formula": "Ni2CoSb", "space_group": "P4/mmm", "property": "magnetic moments under pressure", "method": {"name": "r²SCAN, from cells of slightly less and more volume with the shape and atoms relaxed, at 0 K", "program": "dft", "known_error": "In our tests of r²SCAN on three strongly magnetic metals, the net moment's fall with pressure was within 12% of the measured one in two of them, but three times too small in YFe₂, and in 29 crystals whose d ln m/d ln V was 1 or more, another meta-GGA found no magnetic order in half, and typically differed by a factor of two in the rest."}, "notes": ["The values leave out spin–orbit coupling.", "The remaining notes are on the crystal's structure and ground state.", "r²SCAN puts the magnetic metals Cr, Fe and Co too low in energy beside many of their compounds, so one that has been made can seem unstable, most of all where that element is among its competing phases.", "r²SCAN can give a metal moments that are too large, or that the real one lacks, and can choose the wrong order."], "structure": {"cell": {"a": 3.673, "c": 3.768}, "sites": [["Ni", "2e", 0, 0.5, 0.5], ["Co", "1a", 0, 0, 0], ["Sb", "1c", 0.5, 0.5, 0]], "relaxed_in": "r²SCAN", "starting_structure": "a calculated one from the Alexandria database"}, "values": {"log_moment_slope_with_log_volume": 0.87, "hydrostatic_bulk_modulus_GPa": 179}, "ground_state": {"method": "r²SCAN", "program": "dft", "energy_above_hull_meV_per_atom": 148, "magnetic_order": "ferromagnetic"}, "notes_on_the_results": {"notes": ["With 2% less and more volume (steps of 0.02 in ln V), and the shape and atoms relaxed, in the same magnetic order, the pressure changes by +3.76 and −3.39 GPa, which is a bulk modulus of 179 GPa. Each 1% of volume changes a by 0.34% and c by 0.31%.", "The integral of the spin density's size, which is 0.64 μB per atom, changes by −1.70% when squeezed and by +1.80% when stretched, so d ln m/d ln V is 0.87. The net moment changes by −0.020 and +0.023 μB per formula unit."]}, "run_times": {"this_property": ["r²SCAN relaxation in a fixed cell, 5 runs (4 atoms, 3,888 k-points, spin-polarised, 1 step): 11 to 18 s each on 16 vCPUs (Intel Xeon), summing to 72 s."]}}